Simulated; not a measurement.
{"formula": "Ca2MnSb2", "space_group": "Cmc2_1", "property": "magnetocrystalline anisotropy and orbital moments", "method": {"name": "r²SCAN with spin–orbit coupling, in the projected form, by second variation, without the spins' canting", "program": "dft", "known_error": "On insulators with first-row d³ or high-spin d⁵ ions in our tests, it missed the measured anisotropy by up to 0.35 meV per magnetic atom. On eight of those in the DFT code, second variation missed by up to 0.13 meV, which was half of that crystal's measured value, and gave the wrong sign for one with a tiny anisotropy. r²SCAN has no unique form for spins that can tilt. On 60 random magnets with small cells, in the DFT code but with older PAW data and coarser k-meshes, the spin–orbit part in its multicollinear form, which we trust less, differed from the projected form's by a median of 21%, and had the other sign for 6."}, "notes": ["The anisotropy is for 0 K, and includes the dipolar energy. We haven't tested the orbital moments against measurements.", "The remaining notes are on the crystal's structure and ground state.", "Without a U, the gap in r²SCAN+rVV10 of a compound with moments on an open d shell can be several times too narrow.", "With spin–orbit coupling a gap in r²SCAN+rVV10 is usually too narrow, so it needn't be nearer the real one than the gap without.", "r²SCAN+rVV10 can choose the wrong magnetic order, or give one to a crystal that really has none."], "caution": "The crystal's structure or ground state is in some doubt; see the notes after the results.", "structure": {"cell": {"a": 4.572, "b": 16.886, "c": 7.425}, "sites": [["Ca", "4a", 0, 0.0237, 0], ["Ca", "4a", 0, 0.2026, 0.3206], ["Mn", "4a", 0, 0.4063, 0.1561], ["Sb", "4a", 0, 0.1707, 0.7494], ["Sb", "4a", 0, 0.434, 0.7833]], "relaxed_in": "r²SCAN+rVV10", "starting_structure": "a calculated one from the Alexandria database"}, "values": {"anisotropy_constant_MJ_per_m3": 0.13, "anisotropy_energy_meV_per_magnetic_atom": 0.11, "easy_axis": "c", "hard_axis": "[1 0.01 0]", "direction_is_clear_of_the_known_error": false, "orbital_moments_μB": {"spins along c": {"Mn": 0.032}, "spins along [−0.11 1 0]": {"Mn": 0.03}}}, "ground_state": {"method": "r²SCAN+rVV10", "program": "dft", "energy_above_hull_meV_per_atom": 13, "magnetic_order": "antiferromagnetic"}, "notes_on_the_results": {"notes": ["In the calculated order, spins are opposed in all of the Mn–Mn pairs at 4.57 Å and in all at 4.88 Å. The real crystal's pattern can be another.", "Spin–orbit coupling is added to the collinear state by second variation. In r²SCAN the spin moments within atomic spheres are Mn ±4.19 μB. Without spin–orbit coupling, and on a rough k-mesh, the gap is about 1.1 eV.", "The easiest direction comes out as c. Spins along [−0.11 1 0] cost 0.115 meV per magnetic atom more, and along [1 0.01 0], the hardest, 0.344. The barrier between the first two is K = 0.128 MJ/m³, to within about 0.001 from the k-points and their smearing. In our tests on insulators semilocal functionals have missed by as much as this K, so which direction is easiest is in some doubt. The order has less symmetry than the crystal, and this is for the domain whose spins are reversed by the shortest step along [1 −1 0] and kept by that along [110].", "In meV per magnetic atom, the energy along [−0.11 1 0] less that along c is made of +0.115 from spin–orbit coupling in second variation and −0.001 from the dipolar fields between the atoms (without a sample's shape). Half the change in each element's spin–orbit energy is Ca +0.002, Mn +0.032, Sb +0.078. That splits what two elements cause together equally between them, and would add up to the first part if second order were exact.", "Orbital moments are means over a site's atoms, projected on orthogonalised (Löwdin) atomic orbitals, in second variation, and positive where parallel to the atom's spin.", "The dipolar part is summed over the spin density of the run without spin–orbit coupling. It leaves out each atom's field on itself, taking an atom to be all the points that lie nearest to it. With touching spheres as the atoms, it would be +0.000 meV per magnetic atom, in place of −0.001.", "In its projected form, r²SCAN sees the spin density only along the direction that is being tested, so a tilt of the spins away from that direction has no exchange field. Symmetry lets the spins cant when they lie along some of these directions. The projected form leaves out the energy of that canting, which can exceed the whole anisotropy, and reverse its sign. Second variation in the multicollinear form, which includes canting but can also give an ion a false anisotropy, above all one of spin ½, would make the whole energy along [−0.11 1 0] less that along c +0.136 meV per magnetic atom, in place of +0.115.", "The finest k-mesh has 192 points, with a smearing of 0.05 eV. The directions are compared by their free energies at that smearing. The PAW data and the cutoff, of 528 eV, are the defaults of the DFT code.", "The remaining notes are on the crystal's structure and ground state.", "The crystal lies 13 meV per atom above another structure of this formula, one from our own calculations in space group Ibam."]}, "run_times": {"this_property": ["r²SCAN single point (20 atoms, 24 k-points, spin-polarised): 26 s on 8 vCPUs (Intel Xeon).", "NumPy and SciPy, dipolar sum over the spin density: 12 s on 8 vCPUs (Intel Xeon).", "r²SCAN single point with force-theorem magnetic anisotropy, continued from the converged state, 3 runs (20 atoms, 24 k-points, spin-polarised): from 62 s to 5.4 min (192-point k-mesh for the non-self-consistent bands) on 8 vCPUs (Intel Xeon), summing to 12 min.", "Together these used 99 vCPU-minutes."]}}